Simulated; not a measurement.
{"formula": "TlBa2NbO6", "space_group": "I4/m", "property": "relaxed structure and formation energy", "method": {"name": "r²SCAN", "program": "dft", "known_error": "On oxides and halides in our tests, it missed measured formation enthalpies by 0.07 eV per atom and volumes by 1% on average. Its competing phases and elements may have used any of our builds. Put on one zero, their energies agreed within 0.13 meV per atom in nine of ten, but about one magnetic run in fifty ended in another state."}, "notes": ["A learned potential took the relaxation's first steps, and DFT finished it. No distortion of lower symmetry was looked for, except any that an order of spins or orbitals brings, so the crystal may be unstable against one.", "The values with spin–orbit coupling rest on a further run, with no atom moved. All the others leave it out.", "The hull is built from a list of measured and predicted phases of these elements, in the same method. Most of those were relaxed by a learned potential and then loosely by DFT, which in a few left the potential's cell as it was.", "In our tests the cohesive energies of 22 transition metals missed by 0.4 eV per atom on average, and a compound carries its elements' errors in proportion.", "Without spin–orbit coupling, which lowers free atoms of Tl, Pb, Bi and Po, the cohesive energy is too high.", "A label such as O1 counts that element's sites, in the structure's order.", "The formation energy is relative to hcp Tl, bcc Ba, bcc Nb and O₂ molecules.", "The gap in r²SCAN is typically 20 to 30% too narrow, by our tests."], "caution": "Some of these results are doubtful; see the notes after them.", "values": {"formation_energy_eV_per_atom": -2.604, "energy_above_hull_meV_per_atom": 0, "cohesive_energy_eV_per_atom": 5.57, "band_gap_eV": 2.59, "gap_is_direct": false, "least_direct_gap_eV": 2.73, "density_g_per_cm3": 7.42, "volume_Å3_per_atom": 14.96, "magnetic_order": "none", "formation_energy_with_spin_orbit_eV_per_atom": -2.595, "band_gap_with_spin_orbit_eV": 2.57, "least_direct_gap_with_spin_orbit_eV": 2.75, "dimensions_of_bonding": 3, "is_polar": false, "nearest_neighbours_Å": {"Nb–O": 1.99, "Tl–O": 2.24, "Ba–O": 2.81}, "neighbours": {"Tl": "6 O (4 at 2.24 and 2 at 2.25 Å) [TlO₆ octahedron]", "Ba": "12 O (4 at 2.81, 4 at 2.97 and 4 at 3.17 Å) [BaO₁₂ cuboctahedron]", "Nb": "6 O at 1.99 Å [NbO₆ octahedron]", "O1": "1 Nb at 1.99 Å, 1 Tl at 2.25 Å (Nb–O–Tl 180°) and 4 Ba at 2.97 Å", "O2": "1 Nb at 1.99 Å, 1 Tl at 2.24 Å (Nb–O–Tl 166°) and 4 Ba (2 at 2.81 and 2 at 3.17 Å)"}, "shortest_distances_of_other_pairs_Å": {"Tl–Ba": 3.65, "Ba–Nb": 3.65}, "lowest_mixture_of_other_formulas": [{"formula": "Ba5Nb4O15", "space_group": "P-3m1", "share_of_atoms": 0.6, "formation_energy_eV_per_atom": -3.21, "structure_is_from": "the Materials Project"}, {"formula": "Tl2Ba2O5", "space_group": "Pnma", "share_of_atoms": 0.225, "formation_energy_eV_per_atom": -1.769, "structure_is_from": "the Materials Project"}, {"formula": "Tl2BaO4", "space_group": "Pnma", "share_of_atoms": 0.175, "formation_energy_eV_per_atom": -1.443, "structure_is_from": "the Materials Project"}], "energy_above_that_mixture_meV_per_atom": -28}, "structure": {"cell": {"a": 5.939, "c": 8.48}, "sites": [["Tl", "2a", 0, 0, 0], ["Ba", "4d", 0, 0.5, 0.25], ["Nb", "2b", 0, 0, 0.5], ["O", "4e", 0, 0, 0.2655], ["O", "8h", 0.2343, 0.2963, 0]], "relaxed_in": "r²SCAN", "before_relaxation": {"source": "a calculated one from the Alexandria database", "space_group": "I4/m", "cell": {"a": 6.012, "c": 8.609}, "sites": [["Tl", "2a", 0, 0, 0], ["Ba", "4d", 0, 0.5, 0.25], ["Nb", "2b", 0, 0, 0.5], ["O", "4e", 0, 0, 0.2653], ["O", "8h", 0.229, 0.301, 0]]}}, "notes_on_the_results": {"notes": ["Through its 6 O, Tl shares faces with 8 Ba, and corners with 6 Nb. Through its 12 O, Ba shares faces with 4 Tl, 6 Ba and 4 Nb, and corners with 12 Ba. Through its 6 O, Nb shares faces with 8 Ba, and corners with 6 Tl.", "Another structure of this formula, one built by analogy with a form of TlBa₂TaO₆, in space group R-3, is level with the crystal, and has nearly the same volume.", "No moments survive from a start with parallel spins.", "The band gap is indirect, from the zone-boundary point k = (0.5, 0, 0.5) to the zone-boundary point k = (0.5, 0.5, 0). The least direct gap lies at the zone-boundary point k = (0.5, 0.5, 0). Here k is in the reciprocal axes of the conventional cell."]}, "run_times": {"relaxation_and_ground_state": ["The learned potential PET-MAD, first guess at the structure, which DFT may not use (10 atoms): 13 s on 4 vCPUs (AMD EPYC).", "r²SCAN single point, 3 runs (10 atoms): from 7 s (4×4×4 k-mesh) to 15 s (4×4×4 k-mesh, spin-polarised) on 4 vCPUs (Intel Xeon), summing to 36 s.", "r²SCAN relaxation (10 atoms, 4×4×4 k-mesh, 5 steps): 13 s on 4 vCPUs (Intel Xeon).", "r²SCAN single point with band energies, 3 runs (10 atoms, 4×4×4 k-mesh): from 9 s (bands at 15 k-points) to 19 s (bands at 77 k-points) on 4 vCPUs (Intel Xeon), summing to 43 s.", "r²SCAN+SOC single point with band energies (10 atoms, 4×4×4 k-mesh, bands at 9 k-points): 15 s on 4 vCPUs (Intel Xeon).", "Together these used 8.0 vCPU-minutes."]}}